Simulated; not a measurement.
{"series": "The intrinsic stacking fault on (1 1 1) in zinc-blende AlSb, by normal strain", "what_changes": "the normal strain", "about": "These values are gathered from the members' own records, and the series may have further members that aren't given here. A pair of members is compared in the methods that have both. The methods disagree on it if two put it in opposite orders, each by more than any stated margin, and it's otherwise too close to tell if one is within that margin. Signs are counted likewise. A percentage is null where the mean size is within the margin. Agreement between methods doesn't show that they're right.", "quantities": [{"quantity": "the fault's energy, in mJ/m²", "methods_and_checks": [{"for": ["−3% of normal strain", "+3% of normal strain"], "about": "r²SCAN relaxed a member in the DFT code, with plane waves and PAW, and any other functional is a single point on that structure, scaled to its own volume but for HSE06 and TASK. The strain lies along the normal, with the plane's lattice held. Every functional's energy is at r²SCAN's constant normal stress, and counts the work done against that, which is most of the strain's effect, so their agreement on it says little. Against measured intrinsic, I2 and single Shockley faults in 20 semiconductors, the median error was 10% (6 mJ/m²) in r²SCAN, 11% in HSE06, 18% in PBEsol and 29% in LDA. r²SCAN missed by a factor of 1.7 to 4.6 in ZnO, where it was low, and in GaN, InN, BeO, ZnS and ZnSe, where it was high. Other stackings' energies weren't checked. The effect of strain or of carriers hasn't been checked against measurements."}, {"for": ["none"], "about": "r²SCAN relaxed a member in the DFT code, with plane waves and PAW, and any other functional is a single point on that structure, scaled to its own volume but for HSE06 and TASK. Against measured intrinsic, I2 and single Shockley faults in 20 semiconductors, the median error was 10% (6 mJ/m²) in r²SCAN, 11% in HSE06, 18% in PBEsol and 29% in LDA. r²SCAN missed by a factor of 1.7 to 4.6 in ZnO, where it was low, and in GaN, InN, BeO, ZnS and ZnSe, where it was high. Other stackings' energies weren't checked."}], "members": [{"member": "−3% of normal strain", "r2SCAN": 43.4, "HSE06": 39.4, "PBEsol": 33.7, "LDA": 35.3}, {"member": "none", "r2SCAN": 29.4, "HSE06": 27.4, "PBEsol": 22.2, "LDA": 23.5}, {"member": "+3% of normal strain", "r2SCAN": 20.5, "HSE06": 19.9, "PBEsol": 15.6, "LDA": 16.5}], "agreement": {"margin": 2.0, "all methods": {"on_each_member's_sign": {"agree": 3, "disagree": 0}, "on_each_pair's_order": {"agree": 3, "disagree": 0}}, "HSE06 against r2SCAN": {"on_each_member's_sign": {"agree": 3, "disagree": 0}, "on_each_pair's_order": {"agree": 3, "disagree": 0}, "mean_difference": -2.2, "mean_absolute_difference_as_percent_of_the_mean_size": 7.1, "mean_absolute_difference_in_changes_between_members_as_percent_of_their_mean_size": 14.8}, "PBEsol against r2SCAN": {"on_each_member's_sign": {"agree": 3, "disagree": 0}, "on_each_pair's_order": {"agree": 3, "disagree": 0}, "mean_difference": -7.27, "mean_absolute_difference_as_percent_of_the_mean_size": 23.4, "mean_absolute_difference_in_changes_between_members_as_percent_of_their_mean_size": 21.0}, "LDA against r2SCAN": {"on_each_member's_sign": {"agree": 3, "disagree": 0}, "on_each_pair's_order": {"agree": 3, "disagree": 0}, "mean_difference": -6.0, "mean_absolute_difference_as_percent_of_the_mean_size": 19.3, "mean_absolute_difference_in_changes_between_members_as_percent_of_their_mean_size": 17.9}}}, {"quantity": "the narrowing of the gap in the repeated cell, in eV", "methods_and_checks": [{"for": ["−3% of normal strain", "+3% of normal strain"], "about": "Repeating the fault confines an edge that it doesn't bind, which lessens a narrowing or makes it negative. A lone fault has no such part. r²SCAN relaxed a member in the DFT code, with plane waves and PAW, and any other functional is a single point on that structure, scaled to its own volume but for HSE06 and TASK. Against 12 measured falls of an exciton's energy at stacking faults, HSE06's narrowing had a median error of 23% (0.03 eV). It was within 15% for six of seven faults in 4H-SiC and 78% too large for the (4,1) fault, and 31 to 52% too small in GaN, ZnO and GaAs. Other boundaries' levels weren't checked. Cells half as long again moved five narrowings by 0.02 eV (14%) on average, and more than doubled 3C-SiC's, which is polar. The effect of strain or of carriers hasn't been checked against measurements."}, {"for": ["none"], "about": "Repeating the fault confines an edge that it doesn't bind, which lessens a narrowing or makes it negative. A lone fault has no such part. r²SCAN relaxed a member in the DFT code, with plane waves and PAW, and any other functional is a single point on that structure, scaled to its own volume but for HSE06 and TASK. Against 12 measured falls of an exciton's energy at stacking faults, HSE06's narrowing had a median error of 23% (0.03 eV). It was within 15% for six of seven faults in 4H-SiC and 78% too large for the (4,1) fault, and 31 to 52% too small in GaN, ZnO and GaAs. Other boundaries' levels weren't checked. Cells half as long again moved five narrowings by 0.02 eV (14%) on average, and more than doubled 3C-SiC's, which is polar."}], "members": [{"member": "−3% of normal strain", "HSE06": 0.057, "r2SCAN": 0.019, "TASK": -0.015}, {"member": "none", "HSE06": 0.03, "r2SCAN": 0.031, "TASK": 0.009}, {"member": "+3% of normal strain", "HSE06": 0.023, "r2SCAN": 0.026, "TASK": 0.008}], "agreement": {"margin": 0.01, "all methods": {"on_each_member's_sign": {"agree": 0, "disagree": 1, "too_close_to_tell": 2}, "on_each_pair's_order": {"agree": 0, "disagree": 2, "too_close_to_tell": 1}}, "r2SCAN against HSE06": {"on_each_member's_sign": {"agree": 3, "disagree": 0}, "on_each_pair's_order": {"agree": 0, "disagree": 1, "too_close_to_tell": 2}, "mean_difference": -0.0113, "mean_absolute_difference_as_percent_of_the_mean_size": 38.2, "mean_absolute_difference_in_changes_between_members_as_percent_of_their_mean_size": 120.6}, "TASK against HSE06": {"on_each_member's_sign": {"agree": 0, "disagree": 1, "too_close_to_tell": 2}, "on_each_pair's_order": {"agree": 0, "disagree": 2, "too_close_to_tell": 1}, "mean_difference": -0.036, "mean_absolute_difference_as_percent_of_the_mean_size": 98.2, "mean_absolute_difference_in_changes_between_members_as_percent_of_their_mean_size": 167.6}}}]}